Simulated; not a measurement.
{"series": "Monolayers with Al on the site of a cation beside H as an adatom", "what_changes": "the host", "about": "These values are gathered from the members' own records, and the series may have further members that aren't given here. A pair of members is compared in the methods that have both. The methods disagree on it if two put it in opposite orders, each by more than any stated margin, and it's otherwise too close to tell if one is within that margin. Signs are counted likewise. A percentage is null where the mean size is within the margin. Agreement between methods doesn't show that they're right.", "quantities": [{"quantity": "the neutral defect's formation energy, with every element from its own phase, in eV", "methods_and_checks": ["Plane-wave DFT, of single defects or pairs in free-standing monolayers, in cells of 72 to 252 sites at Γ, with no spin–orbit coupling. Each charge's lowest shape and spin was searched for, and charged cells are corrected to a lone defect. HSE06, r²SCAN+rVV10 and rev-vdW-DF2 are relaxed on their own lattices. The screened hybrid, whose exact exchange follows the sheet's screening, is a single point on HSE06's structure. X_Y is X on a site of Y, v a vacancy, ad an adatom and i an interstitial. The levels missed their lab check, by about 15% of the gap against 12 that were measured on substrates, and ordered those no better than chance. HSE06's type of doping was right in 24 of 26 cases. No formation energy was checked against a measurement."], "members": [{"member": "Al_Mo–H_ad in MoS₂", "HSE06": 3.11, "r²SCAN+rVV10": 2.88, "rev-vdW-DF2": 3.05}, {"member": "Al_W–H_ad in WS₂", "HSE06": 3.13, "r²SCAN+rVV10": 2.88, "rev-vdW-DF2": 3.03}, {"member": "Al_W–H_ad in WSe₂", "note": "At the charge 0 the same atoms were 0.3 eV lower as another defect, in r²SCAN+rVV10, which isn't counted.", "HSE06": 2.67, "r²SCAN+rVV10": 2.45, "rev-vdW-DF2": 2.58}, {"member": "Al_Mo–H_ad in MoSe₂", "HSE06": 2.82, "r²SCAN+rVV10": 2.66, "rev-vdW-DF2": 2.8}, {"member": "Al_Mo–H_ad in MoTe₂", "HSE06": 2.18, "r²SCAN+rVV10": 2.11, "rev-vdW-DF2": 2.19}, {"member": "Al_In–H_ad in InSe", "note": "At the charge 0 the same atoms were 0.4 eV lower as another defect, in HSE06, which isn't counted.", "HSE06": 1.19, "r²SCAN+rVV10": 1.21, "rev-vdW-DF2": 0.94}, {"member": "Al_Sn–H_ad in SnS₂", "HSE06": -1.58, "r²SCAN+rVV10": -1.42, "rev-vdW-DF2": -1.44}], "agreement": {"margin": 0.1, "all methods": {"on_each_member's_sign": {"agree": 7, "disagree": 0}, "on_each_pair's_order": {"agree": 20, "disagree": 0, "too_close_to_tell": 1}}, "r²SCAN+rVV10 against HSE06": {"on_each_member's_sign": {"agree": 7, "disagree": 0}, "on_each_pair's_order": {"agree": 20, "disagree": 0, "too_close_to_tell": 1}, "mean_difference": -0.107, "mean_absolute_difference_as_percent_of_the_mean_size": 6.7, "mean_absolute_difference_in_changes_between_members_as_percent_of_their_mean_size": 10.1}, "rev-vdW-DF2 against HSE06": {"on_each_member's_sign": {"agree": 7, "disagree": 0}, "on_each_pair's_order": {"agree": 20, "disagree": 0, "too_close_to_tell": 1}, "mean_difference": -0.0529, "mean_absolute_difference_as_percent_of_the_mean_size": 4.0, "mean_absolute_difference_in_changes_between_members_as_percent_of_their_mean_size": 7.8}}}, {"quantity": "the (+1/0) level, in eV above the middle of each method's own gap", "methods_and_checks": ["Plane-wave DFT, of single defects or pairs in free-standing monolayers, in cells of 72 to 252 sites at Γ, with no spin–orbit coupling. Each charge's lowest shape and spin was searched for, and charged cells are corrected to a lone defect. HSE06, r²SCAN+rVV10 and rev-vdW-DF2 are relaxed on their own lattices. The screened hybrid, whose exact exchange follows the sheet's screening, is a single point on HSE06's structure. X_Y is X on a site of Y, v a vacancy, ad an adatom and i an interstitial. The levels missed their lab check, by about 15% of the gap against 12 that were measured on substrates, and ordered those no better than chance. HSE06's type of doping was right in 24 of 26 cases. No formation energy was checked against a measurement."], "members": [{"member": "Al_Mo–H_ad in MoS₂", "note": "HSE06's gap is 2.22 eV.", "HSE06": -0.88, "screened hybrid": -0.87, "r²SCAN+rVV10": -0.87, "rev-vdW-DF2": -0.88}, {"member": "Al_W–H_ad in WS₂", "note": "HSE06's gap is 2.36 eV.", "HSE06": -1.03, "screened hybrid": -1.01, "r²SCAN+rVV10": -1.0, "rev-vdW-DF2": -0.98}, {"member": "Al_W–H_ad in WSe₂", "note": "HSE06's gap is 2.08 eV. At the charge +1 the same atoms were 0.3 eV lower as another defect, in r²SCAN+rVV10's rough search, which isn't counted. At the charge 0 the same atoms were 0.3 eV lower as another defect, in r²SCAN+rVV10, which isn't counted.", "HSE06": -0.98, "screened hybrid": -0.97, "r²SCAN+rVV10": -0.94, "rev-vdW-DF2": -0.95}, {"member": "Al_Mo–H_ad in MoSe₂", "note": "HSE06's gap is 1.98 eV.", "HSE06": -0.83, "screened hybrid": -0.82, "r²SCAN+rVV10": -0.8, "rev-vdW-DF2": -0.84}, {"member": "Al_Mo–H_ad in MoTe₂", "note": "HSE06's gap is 1.57 eV.", "HSE06": -0.82, "screened hybrid": -0.75, "r²SCAN+rVV10": -0.71, "rev-vdW-DF2": -0.61}, {"member": "Al_In–H_ad in InSe", "note": "HSE06's gap is 2.27 eV. At the charge 0 the same atoms were 0.4 eV lower as another defect, in HSE06, which isn't counted. In HSE06 the charge 0 is never the lowest (negative U).", "HSE06": 0.65, "screened hybrid": 0.6, "r²SCAN+rVV10": 0.48, "rev-vdW-DF2": 0.57}, {"member": "Al_Sn–H_ad in SnS₂", "note": "HSE06's gap is 2.52 eV. In HSE06 and the screened hybrid the perfect sheet's own level for trapped holes is deeper than this one or within 0.2 eV of it, so in this step the defect holds them little better, if at all. In HSE06 the charge +1 is never the lowest (negative U).", "HSE06": -1.15, "screened hybrid": -1.16, "r²SCAN+rVV10": -1.18, "rev-vdW-DF2": -1.04}], "agreement": {"margin": 0.1, "all methods": {"on_each_member's_sign": {"agree": 7, "disagree": 0}, "on_each_pair's_order": {"agree": 13, "disagree": 0, "too_close_to_tell": 8}}, "screened hybrid against HSE06": {"on_each_member's_sign": {"agree": 7, "disagree": 0}, "on_each_pair's_order": {"agree": 16, "disagree": 0, "too_close_to_tell": 5}, "mean_difference": 0.00857, "mean_absolute_difference_as_percent_of_the_mean_size": 2.8, "mean_absolute_difference_in_changes_between_members_as_percent_of_their_mean_size": 7.0}, "r²SCAN+rVV10 against HSE06": {"on_each_member's_sign": {"agree": 7, "disagree": 0}, "on_each_pair's_order": {"agree": 16, "disagree": 0, "too_close_to_tell": 5}, "mean_difference": 0.00286, "mean_absolute_difference_as_percent_of_the_mean_size": 6.6, "mean_absolute_difference_in_changes_between_members_as_percent_of_their_mean_size": 16.8}, "rev-vdW-DF2 against HSE06": {"on_each_member's_sign": {"agree": 7, "disagree": 0}, "on_each_pair's_order": {"agree": 13, "disagree": 0, "too_close_to_tell": 8}, "mean_difference": 0.0443, "mean_absolute_difference_as_percent_of_the_mean_size": 7.7, "mean_absolute_difference_in_changes_between_members_as_percent_of_their_mean_size": 19.4}}}, {"quantity": "the (0/-1) level, in eV above the middle of each method's own gap", "methods_and_checks": ["Plane-wave DFT, of single defects or pairs in free-standing monolayers, in cells of 72 to 252 sites at Γ, with no spin–orbit coupling. Each charge's lowest shape and spin was searched for, and charged cells are corrected to a lone defect. HSE06, r²SCAN+rVV10 and rev-vdW-DF2 are relaxed on their own lattices. The screened hybrid, whose exact exchange follows the sheet's screening, is a single point on HSE06's structure. X_Y is X on a site of Y, v a vacancy, ad an adatom and i an interstitial. The levels missed their lab check, by about 15% of the gap against 12 that were measured on substrates, and ordered those no better than chance. HSE06's type of doping was right in 24 of 26 cases. No formation energy was checked against a measurement."], "members": [{"member": "Al_Mo–H_ad in MoS₂", "note": "HSE06's gap is 2.22 eV.", "HSE06": 0.21, "screened hybrid": 0.24, "r²SCAN+rVV10": 0.21, "rev-vdW-DF2": 0.13}, {"member": "Al_W–H_ad in WS₂", "note": "HSE06's gap is 2.36 eV.", "HSE06": 0.14, "screened hybrid": 0.17, "r²SCAN+rVV10": 0.17, "rev-vdW-DF2": 0.1}, {"member": "Al_W–H_ad in WSe₂", "note": "HSE06's gap is 2.08 eV. At the charge 0 the same atoms were 0.3 eV lower as another defect, in r²SCAN+rVV10, which isn't counted. At the charge -1 the same atoms were 0.3 eV lower as another defect, in r²SCAN+rVV10's rough search, which isn't counted.", "HSE06": 0.11, "screened hybrid": 0.14, "r²SCAN+rVV10": 0.14, "rev-vdW-DF2": 0.03}, {"member": "Al_Mo–H_ad in MoSe₂", "note": "HSE06's gap is 1.98 eV.", "HSE06": 0.16, "screened hybrid": 0.19, "r²SCAN+rVV10": 0.18, "rev-vdW-DF2": 0.06}, {"member": "Al_Mo–H_ad in MoTe₂", "note": "HSE06's gap is 1.57 eV. At the charge -1 the same atoms were 0.2 eV lower as another defect, in r²SCAN+rVV10's rough search, which isn't counted.", "HSE06": 0.08, "screened hybrid": 0.14, "r²SCAN+rVV10": 0.18, "rev-vdW-DF2": 0.11}, {"member": "Al_In–H_ad in InSe", "note": "HSE06's gap is 2.27 eV. At the charge 0 the same atoms were 0.4 eV lower as another defect, in HSE06, which isn't counted. At the charge -1 the same atoms were 0.6 eV lower as another defect, in r²SCAN+rVV10's rough search, which isn't counted. In HSE06 the charge 0 is never the lowest (negative U).", "HSE06": 0.51, "screened hybrid": 0.52, "r²SCAN+rVV10": 0.44, "rev-vdW-DF2": 0.48}, {"member": "Al_Sn–H_ad in SnS₂", "note": "HSE06's gap is 2.52 eV.", "HSE06": 1.58, "screened hybrid": 1.62}], "agreement": {"margin": 0.1, "all methods": {"on_each_member's_sign": {"agree": 3, "disagree": 0, "too_close_to_tell": 4}, "on_each_pair's_order": {"agree": 11, "disagree": 0, "too_close_to_tell": 10}}, "screened hybrid against HSE06": {"on_each_member's_sign": {"agree": 6, "disagree": 0, "too_close_to_tell": 1}, "on_each_pair's_order": {"agree": 11, "disagree": 0, "too_close_to_tell": 10}, "mean_difference": 0.0329, "mean_absolute_difference_as_percent_of_the_mean_size": 8.2, "mean_absolute_difference_in_changes_between_members_as_percent_of_their_mean_size": 3.2}, "r²SCAN+rVV10 against HSE06": {"on_each_member's_sign": {"agree": 5, "disagree": 0, "too_close_to_tell": 1}, "on_each_pair's_order": {"agree": 5, "disagree": 0, "too_close_to_tell": 10}, "mean_difference": 0.0183, "mean_absolute_difference_as_percent_of_the_mean_size": 20.7, "mean_absolute_difference_in_changes_between_members_as_percent_of_their_mean_size": 38.5}, "rev-vdW-DF2 against HSE06": {"on_each_member's_sign": {"agree": 2, "disagree": 0, "too_close_to_tell": 4}, "on_each_pair's_order": {"agree": 5, "disagree": 0, "too_close_to_tell": 10}, "mean_difference": -0.05, "mean_absolute_difference_as_percent_of_the_mean_size": 29.8, "mean_absolute_difference_in_changes_between_members_as_percent_of_their_mean_size": 34.0}}}]}